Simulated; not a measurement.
{"formula": "C14H9MnO7", "space_group": "P-1", "property": "refractive index and optical absorption", "method": {"name": "r²SCAN+rVV10 by independent particles, moved to HSE06's gap, without excitons, local fields, phonons or spin–orbit coupling", "program": "dft", "known_error": "In our tests on three crystals of molecules or rare-gas atoms the refractive index was 6 to 9% too high, partly because their relaxed cells are denser than the measured ones."}, "notes": ["The onsets rest on HSE06's gap, which is too narrow in such crystals, and leave out excitons, which lower a real edge and so take back much of that error, or reverse it. In our two tests, that gap lay 0.3 and 0.4 eV above the measured edge of absorption.", "The remaining notes are on the crystal's structure and ground state.", "In a crystal of molecules, the gap in r²SCAN+rVV10 was typically 35 to 45% narrower than by G₀W₀ in our tests."], "values": {"refractive_index_at_long_wavelengths": 1.8, "electronic_permittivity": 3.24, "refractive_index_at_589_nm": 1.86, "refractive_index_at_589_nm_by_polarisation": {"at 52° from c": 1.77, "at 38° from b": 1.86, "at 53° from a": 1.94}, "birefringence_at_long_wavelengths": 0.143, "birefringence_at_589_nm": 0.169, "abbe_number": 18, "onset_of_direct_absorption_at_1_per_μm_eV": 3.74, "onset_above_band_gap_eV": 0.02, "onset_of_direct_absorption_at_10_per_μm_eV": 3.76, "direct_absorption_at_589_nm_per_μm": 0, "efficiency_of_an_ideal_solar_cell_0.5_μm_thick_by_direct_absorption_percent": 0.4}, "structure": {"cell": {"a": 8.983, "b": 9.538, "c": 9.725, "alpha": 68.73, "beta": 65.16, "gamma": 69.6}, "sites": [["Mn", "2i", 0.1546, 0.3089, 0.2476], ["H", "2i", 0.1216, 0.8921, 0.107], ["H", "2i", 0.1684, 0.692, 0.2099], ["H", "2i", 0.1875, 0.1217, 0.7284], ["H", "2i", 0.3155, 0.771, 0.0288], ["H", "2i", 0.2984, 0.878, 0.6414], ["H", "2i", 0.3572, 0.1932, 0.8263], ["H", "2i", 0.4109, 0.5038, 0.4248], ["H", "2i", 0.389, 0.6189, 0.6518], ["H", "2i", 0.4753, 0.3119, 0.5345], ["C", "2i", 0.0292, 0.5304, 0.7334], ["C", "2i", 0.0708, 0.2292, 0.1634], ["C", "2i", 0.0817, 0.1778, 0.4414], ["C", "2i", 0.2192, 0.7934, 0.1385], ["C", "2i", 0.2829, 0.3973, 0.052], ["C", "2i", 0.2956, 0.8317, 0.2264], ["C", "2i", 0.3084, 0.0468, 0.7336], ["C", "2i", 0.3749, 0.1458, 0.2469], ["C", "2i", 0.3696, 0.9106, 0.6866], ["C", "2i", 0.3987, 0.3265, 0.3516], ["C", "2i", 0.4037, 0.0876, 0.7882], ["C", "2i", 0.4405, 0.0071, 0.2047], ["C", "2i", 0.4746, 0.1839, 0.3026], ["C", "2i", 0.4782, 0.3861, 0.4179], ["O", "2i", 0.0125, 0.1847, 0.1065], ["O", "2i", 0.0527, 0.0877, 0.5589], ["O", "2i", 0.1452, 0.4282, 0.7249], ["O", "2i", 0.2568, 0.4, 0.3397], ["O", "2i", 0.3075, 0.7598, 0.3534], ["O", "2i", 0.3727, 0.4431, 0.9301], ["O", "2i", 0.3522, 0.9637, 0.1438]], "relaxed_in": "r²SCAN+rVV10", "starting_structure": "a measured one from the Crystallography Open Database"}, "ground_state": {"method": "r²SCAN+rVV10", "program": "dft", "energy_above_hull_meV_per_atom": 307, "magnetic_order": "none"}, "notes_on_the_results": {"notes": ["Every transition is moved up by 0.88 eV, which makes the least direct gap 3.74 eV, as in HSE06. That is also its band gap, to within 0.02 eV.", "The transition across r²SCAN+rVV10's least direct gap, at Γ, is weak: its Kane energy 2|p|²/m is 0.19 eV, as a mean over polarisations. The first transition at that point whose mean Kane energy is 1 eV or more lies 1.51 eV higher. But absorption is strong just above that gap, so the transition across the least direct gap doesn't describe the edge.", "Some polarisation reaches 1 per μm at 3.74 eV, and at 4.21 eV all of them do, a spread of 0.48 eV. The first polarisation lies at 20° from a and the last at 25° from b, 69° apart. In between, the strongest absorption falls back to 0.84 per μm, at 3.92 eV.", "Up to 11 eV, the mean ε₂, smoothed by 0.1 eV, has 8 peaks, of which the lowest in energy and the most prominent are 2.9 at 4.7 eV, 3.4 at 5.4 eV, 4.6 at 6.0 eV and 2.5 at 7.4 eV.", "The remaining notes are on the crystal's structure and ground state.", "Its volume ends 7% smaller than in the measured structure from which it began. The calculation leaves out thermal and zero-point expansion."]}, "run_times": {"this_property": ["HSE06 single point with band energies (62 atoms, 12 k-points, bands at 6 k-points): 40 s on 32 vCPUs (Intel Xeon).", "r²SCAN+rVV10 single point with independent-particle optics (62 atoms, 36 k-points, 291 bands, k·p interpolation between the k-points): 68 s on 16 vCPUs (Intel Xeon).", "r²SCAN+rVV10 single point with independent-particle optics (62 atoms, 36 k-points, 1 k-point for the optics, 100 empty bands): 87 s on 16 vCPUs (Intel Xeon).", "Together these used 63 vCPU-minutes."]}}